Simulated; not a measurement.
{"formula": "TlCuSnCl6", "space_group": "P-31c", "property": "orbital make-up of the electronic states", "method": {"name": "r²SCAN+rVV10, with Löwdin's projections of the states", "program": "our DFT code", "known_error": "In our tests on 61 crystals, our DFT code and VASP agreed within 0.05 eV on a centre and 1 point on a share nine times in ten, but another choice of orbitals often changes a share by 10 to 60% of itself, and typically moves a centre by 0.1 eV, or by 0.3 for an early metal's d and 0.7 for a metal's p."}, "notes": ["Our DFT code projects the states on free atoms' orbitals, made orthogonal by Löwdin's method, and our own script averages over energy, so counts and shares are approximate.", "A shell's centre is the mean energy of the middle 80% of its filled states, over all its element's atoms, and its marks are the means around their 10% and 90% points. Its count includes its share of the bonds, so a formally empty shell has one too.", "Energies are from the valence-band top, and states are counted down to −12 eV, or −17 for Tl 6s, Tl 6p, Sn 5s, Sn 5p and Cl 3p. A shell may have gaps between its marks, so its centre is a mean and needn't be a level. Weight in a distant band can pull a mark far out, and the centre too.", "The shares of the highest filled and the lowest empty state are means over any states that are degenerate with them. Those within 0.3 eV can differ, since a flatter band nearby can outweigh that state.", "The rest of the states lies in shells that aren't named, such as most elements' outer s, or in no orbital, as between the atoms. Most metals' empty p shells aren't projected on, so their neighbours' counts and shares take in part of that weight.", "These states are calculated without spin–orbit coupling, which would split Sn 5p and Tl 6p.", "The remaining notes are on the crystal's structure and ground state.", "r²SCAN binds monovalent Cu in halides too weakly against divalent Cu and the metal, by 0.3 to 0.5 eV for each Cu atom in our tests against measurement. So it makes the real CuCl, CuBr and CuI unstable, and halides with less Cu too stable.", "r²SCAN+rVV10 puts Cu's and Ag's filled d levels too high, so such a compound's gap is typically 1 to 2 eV too narrow, and can close."], "values": {"filled_shells": {"Tl 6s": {"electrons_per_atom": 2.0, "centre_eV": -4.69, "lower_mark_eV": -6.6, "upper_mark_eV": -2.4}, "Tl 6p": {"electrons_per_atom": 0.7, "centre_eV": null, "lower_mark_eV": null, "upper_mark_eV": -2.5}, "Cu 3d": {"electrons_per_atom": 9.8, "centre_eV": -0.61, "lower_mark_eV": -2.4, "upper_mark_eV": -0.1}, "Sn 5s": {"electrons_per_atom": 0.9, "centre_eV": -8.71, "lower_mark_eV": -8.9, "upper_mark_eV": -5.9}, "Sn 5p": {"electrons_per_atom": 1.7, "centre_eV": null, "lower_mark_eV": null, "upper_mark_eV": -5.1}, "Cl 3p": {"electrons_per_atom": 5.4, "centre_eV": -4.13, "lower_mark_eV": -6.1, "upper_mark_eV": -2.9}}, "shares_within_0.3_eV_of_the_valence_band_top_percent": {"Cu 3d": 79, "Cl 3p": 17, "Tl 6p": 1, "the rest": 2}, "shares_within_0.3_eV_of_the_conduction_band_bottom_percent": {"Cl 3p": 46, "Sn 5s": 38, "Tl 6p": 5, "Cu 3d": 4, "the rest": 7}, "shares_of_the_highest_filled_state_percent": {"Cu 3d": 75, "Cl 3p": 22, "Tl 6s": 2, "the rest": 1}, "shares_of_the_lowest_empty_state_percent": {"Cl 3p": 41, "Sn 5s": 36, "Tl 6p": 7, "Cu 3d": 7, "the rest": 9}}, "structure": {"cell": {"a": 6.452, "c": 13.853}, "sites": [["Tl", "2b", 0, 0, 0], ["Cu", "2c", "1/3", "2/3", 0.25], ["Sn", "2d", "2/3", "1/3", 0.25], ["Cl", "12i", 0.0051, 0.3707, 0.6483]], "relaxed_in": "r²SCAN+rVV10", "starting_structure": "a calculated one from the Alexandria database"}, "ground_state": {"method": "r²SCAN+rVV10", "program": "our DFT code", "energy_above_hull_meV_per_atom": 63, "magnetic_order": "none"}, "notes_on_the_results": {"notes": ["Part of Tl 6p lies far down, among the s bands, which pull its lower mark down to −16.3 eV, and can pull its centre too, which comes out at −6.24 eV, so neither is given as a value.", "Part of Sn 5p lies far down, among the s bands, which pull its lower mark down to −16.6 eV, and can pull its centre too, which comes out at −9.23 eV, so neither is given as a value."]}, "run_times": {"this_property": ["Our DFT code, r²SCAN+rVV10 single point with density of states (18 atoms, 108 k-points, 400-point k-mesh for the density of states): 37 s on 16 vCPUs (Intel Xeon)."]}}